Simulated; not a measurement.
{"formula": "C13H13ClFNO6", "space_group": "P2_1", "property": "spin–orbit splittings at the band edges", "method": {"name": "r²SCAN with spin–orbit coupling", "program": "dft", "known_error": "In our tests on 11 semiconductors with no atom heavier than tellurium, r²SCAN's split-off energies were typically 5% under the measured ones (in Carrier and Wei, arXiv:cond-mat/0403409), while its gaps are usually too narrow, and its spin splittings have had only one test against measurement (Sakano et al., arXiv:1205.3005)."}, "notes": ["The bands, and so the gap, were made self-consistent with spin–orbit coupling, with no atom moved.", "Coordinates of k are in the reciprocal axes of the conventional cell.", "The remaining notes are on the crystal's structure and ground state.", "In a crystal of molecules, the gap in r²SCAN+rVV10 was typically 35 to 45% narrower than by G₀W₀ in our tests."], "structure": {"cell": {"a": 9.027, "b": 7.311, "c": 11.208, "beta": 111.8}, "sites": [["C", "2a", 0.0182, 0.0036, 0.4997], ["C", "2a", 0.0353, 0.4777, 0.6322], ["C", "2a", 0.0308, 0.3128, 0.0973], ["C", "2a", 0.0896, 0.5, 0.4385], ["C", "2a", 0.1971, 0.4516, 0.7016], ["C", "2a", 0.2511, 0.4754, 0.5089], ["C", "2a", 0.2661, 0.1399, 0.1753], ["C", "2a", 0.3092, 0.4535, 0.6424], ["C", "2a", 0.3521, 0.9142, 0.8637], ["C", "2a", 0.4297, 0.1228, 0.2849], ["C", "2a", 0.4382, 0.7818, 0.3279], ["C", "2a", 0.4674, 0.7838, 0.7264], ["C", "2a", 0.4865, 0.4405, 0.7189], ["H", "2a", 0.0069, 0.943, 0.8775], ["H", "2a", 0.0539, 0.704, 0.908], ["H", "2a", 0.0476, 0.9747, 0.3187], ["H", "2a", 0.0472, 0.3233, 0.0062], ["H", "2a", 0.0491, 0.5192, 0.3356], ["H", "2a", 0.1444, 0.0239, 0.5532], ["H", "2a", 0.2379, 0.917, 0.7831], ["H", "2a", 0.3348, 0.4731, 0.4602], ["H", "2a", 0.3371, 0.8702, 0.9509], ["H", "2a", 0.4096, 0.0476, 0.8769], ["H", "2a", 0.4001, 0.8195, 0.406], ["H", "2a", 0.4792, 0.1672, 0.6446], ["H", "2a", 0.5046, 0.4165, 0.8194], ["O", "2a", 0.1633, 0.7337, 0.2265], ["O", "2a", 0.1826, 0.2731, 0.1996], ["O", "2a", 0.2263, 0.0482, 0.079], ["O", "2a", 0.3172, 0.6293, 0.1333], ["O", "2a", 0.4075, 0.8931, 0.6415], ["O", "2a", 0.4548, 0.7789, 0.8399], ["N", "2a", 0.2943, 0.7097, 0.2206], ["Cl", "2a", 0.256, 0.4147, 0.8665], ["F", "2a", 0.4101, 0.1415, 0.4007]], "relaxed_in": "r²SCAN+rVV10", "starting_structure": "a measured one from the Crystallography Open Database"}, "values": {"r²SCAN_gap_without_the_coupling_eV": 2.95, "r²SCAN_gap_with_the_coupling_eV": 2.95, "valence_top_at": "near k = (0.5, 0, −0.42)", "conduction_bottom_at": "Γ", "valence_spin_splitting_meV": 0, "valence_spin_splitting_coefficient_α_eV_Å": "under 0.05", "conduction_spin_splitting_meV": 0, "conduction_spin_splitting_coefficient_α_eV_Å": "under 0.05"}, "ground_state": {"method": "r²SCAN+rVV10", "program": "dft", "energy_above_hull_meV_per_atom": 355, "magnetic_order": "none"}, "notes_on_the_results": {"notes": ["Without the coupling, neither edge is a threefold level that lies clear of the other bands, so no split-off energy is given.", "Spins at the valence edge: the band's two branches lie within 1 meV of each other. Near the zone-boundary point k = (0.5, 0, −0.5) they have no splitting that is linear in k, or one with a coefficient under 0.05 eV Å.", "Spins at the conduction edge: the band's two branches lie within 1 meV of each other. Near Γ they have no splitting that is linear in k, or one with a coefficient under 0.05 eV Å.", "The remaining notes are on the crystal's structure and ground state.", "Its volume ends 6% smaller than in the measured structure from which it began. The calculation leaves out thermal and zero-point expansion."]}, "run_times": {"this_property": ["r²SCAN single point, 2 runs (70 atoms): 10 s (18 k-points) and 22 s (64 k-points) on 16 vCPUs (AMD EPYC).", "r²SCAN single point with band energies, 2 runs (70 atoms, 18 k-points): 21 s (bands at 18 k-points) and 50 s (bands at 59 k-points) on 16 vCPUs.", "r²SCAN+SOC single point with band energies (70 atoms, 18 k-points, with a search for the band edges over many further k-points): 2.3 min on 16 vCPUs (AMD EPYC).", "Together these used 64 vCPU-minutes."]}}